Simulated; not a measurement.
{"formula": "BeO", "space_group": "P6_3mc", "property": "Raman spectrum", "method": {"name": "harmonic modes at Γ, from force constants, Born charges and Raman tensors by perturbation theory in r²SCAN, with Placzek's formula for a powder's areas at 532 nm and 300 K, off resonance", "program": "The DFT code, with our own scripts for the modes, their symmetries and their areas", "known_error": "In our tests on 40 insulators, half of 110 measured Raman lines were met within 1.4%, and nine in ten within 7%; the line of largest area was the one that is measured strongest in 8 of 10 crystals (whose spectra we took from memory), and no efficiency was set against a measured one."}, "notes": ["Strongest means of largest area. Widths aren't calculated, and a narrow line may stand taller.", "Stability away from Γ wasn't calculated.", "The remaining notes are on the crystal's structure and ground state.", "The gap in r²SCAN is typically 20 to 30% too narrow, by our tests."], "caution": "Some of these results are doubtful; see the notes after them.", "values": {"lines_allowed_by_symmetry": 4, "strongest_line_cm-1": 695, "strongest_line_percent_of_area": 42, "strongest_line_efficiency_1e-9_per_cm_per_sr": 5.6, "total_efficiency_1e-9_per_cm_per_sr": 13, "lines": [{"frequency_cm-1": 340, "symmetry": "E2", "area_percent_of_strongest": 6, "kinetic_energy_and_motion": "O 67%, Be 33%"}, {"frequency_cm-1": 695, "symmetry": "A1", "area_percent_of_strongest": 89, "kinetic_energy_and_motion": "Be 64%, O 36%; stretches Be–O"}, {"frequency_cm-1": 695, "symmetry": "E2", "area_percent_of_strongest": 100, "kinetic_energy_and_motion": "Be 67%, O 33%; stretches Be–O"}, {"frequency_cm-1": 736, "symmetry": "E1", "area_percent_of_strongest": 44, "kinetic_energy_and_motion": "Be 64%, O 36%; stretches Be–O"}], "optical_modes_by_where_symmetry_allows_them": {"Raman": "2E2", "Raman and infrared": "A1 + E1", "neither Raman nor infrared": "2B1"}, "mean_electronic_permittivity": 2.95}, "measured": ["Measured: electronic permittivity 2.95 (wurtzite).", "Measured: electronic permittivity 2.95 (square of refractive index).", "Measured: electronic permittivity 3 (optical dielectric constant)."], "structure": {"cell": {"a": 2.69, "c": 4.37}, "sites": [["Be", "2b", "1/3", "2/3", 0], ["O", "2b", "1/3", "2/3", 0.3777]], "relaxed_in": "r²SCAN", "starting_structure": "a measured one from the Crystallography Open Database"}, "ground_state": {"method": "r²SCAN", "program": "dft", "energy_above_hull_meV_per_atom": 0, "magnetic_order": "none"}, "notes_on_the_results": {"notes": ["The line at 695 cm⁻¹ is 89% as strong as the strongest, so a small error could make them change places.", "Polar modes are given at their transverse frequencies, with only the Raman area that is scattered near those. Their longitudinal and oblique waves scatter at other frequencies, up to 1112 cm⁻¹, and are left out of the lines, the total and the shares."]}, "run_times": {"this_property": ["r²SCAN DFPT Γ-point phonons, permittivity and Born charges with their ground state (4 atoms, 486 k-points): 10 s on 4 vCPUs (Intel Xeon).", "r²SCAN DFPT Raman tensors and χ⁽²⁾ with their ground state (4 atoms, 144 k-points, 600-point k-mesh for the field's response in a reduced basis): 42 s on 16 vCPUs (Intel Xeon).", "Together these used 12 vCPU-minutes."]}}